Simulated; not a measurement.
{"formula": "Ir2NiSi", "space_group": "I4/mcm", "property": "magnetic moments under pressure", "method": {"name": "r²SCAN, from cells of slightly less and more volume with the shape and atoms relaxed, at 0 K", "program": "dft", "known_error": "In our tests of r²SCAN on three strongly magnetic metals, the net moment's fall with pressure was within 12% of the measured one in two of them, but three times too small in YFe₂, and in 29 crystals whose d ln m/d ln V was 1 or more, another meta-GGA found no magnetic order in half, and typically differed by a factor of two in the rest."}, "notes": ["The values leave out spin–orbit coupling."], "caution": "The crystal's structure or ground state is in some doubt; see the notes after the results.", "values": {"log_moment_slope_with_log_volume": 3.55, "hydrostatic_bulk_modulus_GPa": 276}, "structure": {"cell": {"a": 5.223, "c": 7.585}, "sites": [["Ir", "8h", 0.1878, 0.6878, 0], ["Ni", "4a", 0, 0, 0.25], ["Si", "4b", 0, 0.5, 0.25]], "relaxed_in": "r²SCAN", "starting_structure": "a calculated one, made by putting other elements into a structure from the Materials Project or the Crystallography Open Database and relaxing it with the learned potential PET-OMat"}, "ground_state": {"method": "r²SCAN", "program": "dft", "energy_above_hull_meV_per_atom": 2, "magnetic_order": "ferromagnetic"}, "notes_on_the_results": {"notes": ["With 2% less and more volume (steps of 0.02 in ln V), and the shape and atoms relaxed, in the same magnetic order, the pressure changes by +5.79 and −5.23 GPa, which is a bulk modulus of 276 GPa. Each 1% of volume changes a by 0.34% and c by 0.31%.", "The integral of the spin density's size, which is 0.18 μB per atom, changes by −7.23% when squeezed and by +6.95% when stretched, so d ln m/d ln V is 3.55. The net moment changes by −0.035 and +0.033 μB per formula unit.", "The remaining notes are on the crystal's structure and ground state.", "DFT often gives a metal weak moments that the real one lacks, so this one's may not be real."]}, "run_times": {"this_property": ["r²SCAN relaxation in a fixed cell, 7 runs (8 atoms, 10×10×10 k-mesh, spin-polarised): from 10 s (1 step) to 22 s (3 steps) on 16 vCPUs, summing to 1.9 min."]}}